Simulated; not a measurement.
{"material": "AlN with Li on 4.17% of the cation sites and Ti on 8.33% of the cation sites, stress-free", "series": ["AlN with n Li on cation sites and 2n Ti on cation sites, in a cell of 48 formula units, stress-free: the number n changes", "AlN with 2 Li on cation sites and 4 X on cation sites, in a cell of 48 formula units, stress-free: the element X changes"], "method": "Plane-wave PAW DFT in our DFT code, with static nuclei, in a neutral periodic cell of 48 formula units, Al42Ti4Li2N48. Structures were searched with the learned potential PET-MAD, which also proposed the steps, and relaxed on r²SCAN+rVV10's forces at the k-point (¼, ¼, ¼). Values in r²SCAN, PBEsol and LDA are each relaxed again in that functional, on its own lattice, and HSE06's are single points on the r²SCAN+rVV10 structures. Energies, gaps and charges are taken on four k-points that include Γ, after a search for lower electronic states, which also tries spin in the main method, and in the others if the gap is narrow. A gap is between the last filled and the first empty level there, a defect's included. The smooth cutoff is centred at 570 eV, or 510 eV in HSE06. The cell's size and c/a are free, and it keeps its hexagonal or cubic shape. The cations are in one fixed quasi-random arrangement. Coordinations are Hoppe's effective ones, with their weighted bond lengths. The layered structure is the wurtzite's own cell, relaxed with each column's mean buckling held at zero, so it needn't be a minimum. Rock salt and zinc blende have a quasi-random arrangement of their own. Two cells' levels are lined up by the mean electrostatic potential at their N atoms. There is no vibrational, surface or interface energy.", "known_errors": ["The checks against measurements give mean differences, for r²SCAN+rVV10 unless another method is named. Our marks were set beforehand. A value's is in brackets, and changes between compositions or stresses have to be within 50% of their size, with 80% going the right way.", "The lattice constant a, against AlScN and GaScN films: 0.8% off on 13 values (mark 1%); the changes are 31% off; 9 of 9 go the right way. This met our marks.", "The ratio c/a, against AlScN, AlBN, GaScN and ZnMgO films: 0.9% off on 20 values (mark 1.5%); the changes are 33% off; 12 of 12 go the right way. This met our marks.", "The HSE06 gap, against AlScN, AlBN, AlYN and ZnMgO films: 12% off on 13 values (mark 10%); the changes are 39% off; 7 of 8 go the right way. This missed our marks.", "The dopant's share past which rock salt is lower than wurtzite, against where it first appears in films: 33% off on 4 values (mark 25%). This missed our marks. It's 49% against 35 to 40% in AlScN, 37% against 58% in ZnMgO, and 19% against 30% in AlCrN.", "Other dopants weren't checked, nor the effects of vacancies or strain.", "VASP's r²SCAN+rVV10 differs by 1% on 7 energies (of 339 meV per formula unit on average).", "In undoped crystals, on 33 energies (of 350 meV per formula unit on average), the differences from the RPA are 3% for r²SCAN+rVV10, 5% for r²SCAN, 9% for PBEsol, 6% for LDA and 4% for HSE06.", "A doped cell's stress-free phases are searched twice, the second time harder. So a lower form may remain.", "Another quasi-random arrangement of the dopants changed 36 energies between phases by 5% on average, and 27 meV per formula unit at most."], "energy_over_the_wurtzite_phase_meV_per_formula_unit": {"layered hexagonal (held flat)": {"r²SCAN+rVV10": 137.5, "r²SCAN": 148.1, "PBEsol": 104.9, "LDA": 97.2, "HSE06": 137.5, "methods_agree_on_the_sign": "yes"}, "rock salt": {"r²SCAN+rVV10": 209.7, "r²SCAN": 252.1, "PBEsol": 123.6, "LDA": 104.3, "HSE06": 206.4, "methods_agree_on_the_sign": "yes"}, "zinc blende": {"r²SCAN+rVV10": 82.9, "r²SCAN": 83.0, "PBEsol": 77.4, "LDA": 79.1, "HSE06": 87.9, "methods_agree_on_the_sign": "yes"}}, "lowest_of_these": {"r²SCAN+rVV10": "wurtzite", "r²SCAN": "wurtzite", "PBEsol": "wurtzite", "LDA": "wurtzite", "HSE06": "wurtzite"}, "changes": {"from": "AlN, stress-free", "the layered hexagonal (held flat) phase's energy over the wurtzite phase's, in meV per formula unit": {"r²SCAN+rVV10": -79.9, "r²SCAN": -79.3, "PBEsol": -79.8, "LDA": -84.0, "HSE06": -78.4, "methods_agree_on_the_sign": "yes"}, "the rock salt phase's energy over the wurtzite phase's, in meV per formula unit": {"r²SCAN+rVV10": -91.2, "r²SCAN": -90.1, "PBEsol": -85.1, "LDA": -89.7, "HSE06": -84.0, "methods_agree_on_the_sign": "yes"}, "the zinc blende phase's energy over the wurtzite phase's, in meV per formula unit": {"r²SCAN+rVV10": 35.0, "r²SCAN": 34.7, "PBEsol": 32.9, "LDA": 34.0, "HSE06": 35.6, "methods_agree_on_the_sign": "yes"}, "the wurtzite phase's gap, in eV": {"r²SCAN+rVV10": -2.48, "r²SCAN": -2.49, "PBEsol": -2.01, "LDA": -2.33, "HSE06": -2.2, "methods_agree_on_the_sign": "yes"}, "the wurtzite phase's last filled and first empty levels, in eV": {"HSE06": [0.94, -1.27]}}, "phases": {"wurtzite": {"search": "PET-MAD relaxed 51 starts, of which 51 kept this phase, and r²SCAN+rVV10 refined 2.", "r²SCAN+rVV10": {"a_A": 3.128, "c_A": 4.975, "c_over_a": 1.59, "mean_u": 0.3832, "least_and_most_buckling_of_a_column_A": [0.5, 0.64], "volume_per_cation_site_A3": 21.08, "by_element": {"Al": {"coordination": 4.0, "bond_A": 1.889, "bader_charge_e": 2.5}, "Ti": {"coordination": 4.0, "bond_A": 1.916, "bader_charge_e": 2.05}, "Li": {"coordination": 3.9, "bond_A": 2.017, "bader_charge_e": 0.87}, "N": {"coordination": 3.9, "bond_A": 1.896, "bader_charge_e": -2.39}}}, "r²SCAN": {"a_A": 3.132, "c_A": 4.983}, "PBEsol": {"a_A": 3.137, "c_A": 4.98}, "LDA": {"a_A": 3.112, "c_A": 4.939}, "gap_eV": {"r²SCAN+rVV10": 2.41, "r²SCAN": 2.41, "PBEsol": 2.1, "LDA": 2.09, "HSE06": 3.43}}, "layered hexagonal (held flat)": {"r²SCAN+rVV10": {"a_A": 3.314, "c_A": 4.141, "c_over_a": 1.25, "mean_u": 0.5, "least_and_most_buckling_of_a_column_A": [0.0, 0.0], "volume_per_cation_site_A3": 19.69, "by_element": {"Al": {"coordination": 4.7, "bond_A": 1.947, "bader_charge_e": 2.53}, "Ti": {"coordination": 4.7, "bond_A": 1.969, "bader_charge_e": 2.06}, "Li": {"coordination": 4.8, "bond_A": 2.065, "bader_charge_e": 0.88}, "N": {"coordination": 4.7, "bond_A": 1.953, "bader_charge_e": -2.42}}}, "r²SCAN": {"a_A": 3.317, "c_A": 4.146}, "PBEsol": {"a_A": 3.324, "c_A": 4.144}, "LDA": {"a_A": 3.299, "c_A": 4.104}, "gap_eV": {"r²SCAN+rVV10": 1.75, "r²SCAN": 1.76, "PBEsol": 1.46, "LDA": 1.44, "HSE06": 2.7}, "last_filled_and_first_empty_levels'_shifts_from_the_wurtzite_phase_eV": {"HSE06": [0.43, -0.3]}}, "rock salt": {"search": "PET-MAD relaxed 51 starts, of which 51 kept this phase, and r²SCAN+rVV10 refined 2.", "r²SCAN+rVV10": {"a_A": 4.062, "volume_per_cation_site_A3": 16.75, "by_element": {"Al": {"coordination": 5.9, "bond_A": 2.021, "bader_charge_e": 2.54}, "Li": {"coordination": 6.0, "bond_A": 2.12, "bader_charge_e": 0.88}, "Ti": {"coordination": 5.8, "bond_A": 2.036, "bader_charge_e": 2.1}, "N": {"coordination": 5.9, "bond_A": 2.026, "bader_charge_e": -2.44}}}, "r²SCAN": {"a_A": 4.067}, "PBEsol": {"a_A": 4.07}, "LDA": {"a_A": 4.035}, "gap_eV": {"r²SCAN+rVV10": 1.37, "r²SCAN": 1.39, "PBEsol": 1.04, "LDA": 1.0, "HSE06": 2.22}, "last_filled_and_first_empty_levels'_shifts_from_the_wurtzite_phase_eV": {"HSE06": [0.15, -1.05]}}, "zinc blende": {"search": "PET-MAD relaxed 51 starts, of which 51 kept this phase, and r²SCAN+rVV10 refined 2.", "r²SCAN+rVV10": {"a_A": 4.393, "volume_per_cation_site_A3": 21.19, "by_element": {"Al": {"coordination": 3.9, "bond_A": 1.89, "bader_charge_e": 2.49}, "Li": {"coordination": 3.9, "bond_A": 2.039, "bader_charge_e": 0.87}, "Ti": {"coordination": 3.9, "bond_A": 1.915, "bader_charge_e": 2.03}, "N": {"coordination": 3.9, "bond_A": 1.896, "bader_charge_e": -2.38}}}, "r²SCAN": {"a_A": 4.398}, "PBEsol": {"a_A": 4.401}, "LDA": {"a_A": 4.366}, "gap_eV": {"r²SCAN+rVV10": 1.4, "r²SCAN": 1.41, "PBEsol": 1.12, "LDA": 1.1, "HSE06": 2.23}, "last_filled_and_first_empty_levels'_shifts_from_the_wurtzite_phase_eV": {"HSE06": [0.17, -1.02]}}}, "r²SCAN+rVV10_structure_of_the_wurtzite_phase": {"cell_A": [[9.384, 0.0, 0.0], [0.0, 10.836, 0.0], [0.0, 0.0, 9.95]], "fractional_positions": {"Al": "0.9992 0.9985 0.0010; 0.1656 0.2494 0.0004; 0.0017 0.1640 0.2512; 0.1665 0.4161 0.2473; 0.9966 0.9991 0.5023; 0.1625 0.2497 0.5032; 0.9990 0.1653 0.7521; 0.1629 0.4158 0.7520; 0.0016 0.5032 0.9964; 0.1692 0.7477 0.9990; 0.9986 0.6724 0.2491; 0.1652 0.9150 0.2453; 0.9976 0.5033 0.5021; 0.1633 0.7488 0.5047; 0.0019 0.6702 0.7501; 0.1633 0.9125 0.7515; 0.3337 0.9978 0.0017; 0.5000 0.2473 0.0018; 0.3317 0.1670 0.2473; 0.5003 0.4146 0.2480; 0.5034 0.2480 0.5001; 0.3304 0.1658 0.7529; 0.3311 0.5039 0.0024; 0.4982 0.7483 0.0025; 0.3367 0.6711 0.2413; 0.5017 0.9135 0.2455; 0.5062 0.7479 0.5041; 0.5028 0.9131 0.7515; 0.6671 0.9982 0.0005; 0.8335 0.2490 0.9991; 0.6652 0.1633 0.2502; 0.6703 0.9988 0.5021; 0.8333 0.2480 0.5021; 0.6698 0.1639 0.7528; 0.8362 0.4163 0.7525; 0.6683 0.5040 0.9988; 0.8336 0.7502 0.0035; 0.8335 0.9133 0.2490; 0.6693 0.5054 0.4985; 0.8312 0.7484 0.4998; 0.6658 0.6733 0.7481; 0.8341 0.9151 0.7504", "Ti": "0.3333 0.9987 0.4963; 0.4993 0.4176 0.7478; 0.3325 0.5019 0.4924; 0.8322 0.4181 0.2456", "Li": "0.3330 0.6747 0.7532; 0.6675 0.6723 0.2505", "N": "0.0006 0.0016 0.1919; 0.1656 0.2503 0.1919; 0.9995 0.1661 0.4425; 0.1603 0.4147 0.4397; 0.9994 0.0021 0.6921; 0.1651 0.2490 0.6929; 0.9997 0.1666 0.9425; 0.1671 0.4156 0.9422; 0.0040 0.5023 0.1885; 0.1661 0.7504 0.1924; 0.9998 0.6653 0.4403; 0.1634 0.9166 0.4390; 0.9995 0.4995 0.6918; 0.1559 0.7558 0.6873; 0.0003 0.6667 0.9402; 0.1668 0.9174 0.9427; 0.3323 0.0021 0.1947; 0.4988 0.2478 0.1927; 0.3324 0.1715 0.4415; 0.5055 0.4138 0.4422; 0.3325 0.0008 0.6900; 0.5008 0.2453 0.6918; 0.3328 0.1663 0.9426; 0.4986 0.4154 0.9418; 0.3337 0.4972 0.1976; 0.4930 0.7563 0.1885; 0.3330 0.6706 0.4391; 0.5028 0.9179 0.4402; 0.3297 0.4872 0.6813; 0.5088 0.7566 0.6886; 0.3333 0.6646 0.9549; 0.5000 0.9188 0.9414; 0.6673 0.0004 0.1915; 0.8339 0.2454 0.1918; 0.6674 0.1659 0.4418; 0.8331 0.4151 0.4426; 0.6681 0.0017 0.6918; 0.8333 0.2505 0.6927; 0.6667 0.1671 0.9428; 0.8347 0.4162 0.9433; 0.6654 0.4862 0.1857; 0.8445 0.7557 0.1875; 0.6680 0.6655 0.4526; 0.8337 0.9167 0.4418; 0.6700 0.4989 0.6925; 0.8354 0.7506 0.6921; 0.6676 0.6669 0.9399; 0.8332 0.9179 0.9404"}}, "run_times": ["one phase's search with PET-MAD, and its r²SCAN+rVV10 relaxations in our DFT code, 6 runs (96 atoms): 80 to 273 s each on 8 vCPUs (AMD EPYC, Intel Xeon).", "one route's r²SCAN+rVV10 relaxations and elastic bands in our DFT code, with starts and steps from PET-MAD (96 atoms): 518 s on 8 vCPUs (Intel Xeon).", "r²SCAN+rVV10 single points in our DFT code, with a search for lower electronic states and Bader charges (96 atoms): 708 s on 8 vCPUs (Intel Xeon).", "the phases, bands and saddle relaxed again in r²SCAN, in our DFT code, with steps from PET-MAD (96 atoms): 571 s on 8 vCPUs (Intel Xeon).", "r²SCAN single points in our DFT code, with a search for lower electronic states (96 atoms): 410 s on 8 vCPUs (Intel Xeon).", "the phases, bands and saddle relaxed again in PBEsol, in our DFT code, with steps from PET-MAD (96 atoms): 543 s on 8 vCPUs (Intel Xeon).", "PBEsol single points in our DFT code, with a search for lower electronic states (96 atoms): 67 s on 8 vCPUs (Intel Xeon).", "the phases, bands and saddle relaxed again in LDA, in our DFT code, with steps from PET-MAD (96 atoms): 233 s on 8 vCPUs (AMD EPYC).", "LDA single points in our DFT code, with a search for lower electronic states (96 atoms): 49 s on 8 vCPUs (AMD EPYC).", "HSE06 single points in our DFT code, with a search for lower electronic states (96 atoms): 34 s on one H100."]}